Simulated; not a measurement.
{"formula": "Na2UW2O10", "space_group": "P-1", "property": "band gap", "method": {"name": "HSE06, without phonons or spin–orbit coupling, but for the values that name the coupling", "program": "dft"}, "notes": ["The change that spin–orbit coupling makes to the gap is from HSE06 made self-consistent with it.", "Coordinates of k are in the reciprocal axes of the conventional cell."], "structure": {"cell": {"a": 6.654, "b": 7.554, "c": 8.495, "alpha": 89.95, "beta": 86.31, "gamma": 73.35}, "sites": [["Na", "2i", 0.0888, 0.1058, 0.2991], ["Na", "2i", 0.1029, 0.5944, 0.3038], ["U", "2i", 0.4944, 0.2506, 0.52], ["W", "2i", 0.3322, 0.0449, 0.8639], ["W", "2i", 0.3348, 0.5427, 0.8629], ["O", "2i", 0.0716, 0.1237, 0.8169], ["O", "2i", 0.0762, 0.593, 0.811], ["O", "2i", 0.2094, 0.322, 0.4994], ["O", "2i", 0.2187, 0.8222, 0.467], ["O", "2i", 0.3241, 0.0686, 0.0746], ["O", "2i", 0.3249, 0.5186, 0.0732], ["O", "2i", 0.3437, 0.7904, 0.8597], ["O", "2i", 0.4028, 0.2746, 0.8152], ["O", "2i", 0.4845, 0.9848, 0.6505], ["O", "2i", 0.4895, 0.5219, 0.6504]], "relaxed_in": "r²SCAN", "starting_structure": "a measured one from the Crystallography Open Database"}, "values": {"band_gap_eV": 4.11, "gap_type": "indirect, but nearly direct", "valence_top_at": "Γ", "conduction_bottom_at": "zone-boundary point k = (0.5, 0, 0.5)", "least_direct_gap_eV": 4.13, "least_direct_gap_at": "zone-boundary point k = (0, 0, 0.5)", "band_gap_with_spin_orbit_eV": 3.83, "gap_type_with_spin_orbit": "direct, or nearly so", "least_direct_gap_with_spin_orbit_eV": 3.83}, "ground_state": {"method": "r²SCAN", "program": "dft", "energy_above_hull_meV_per_atom": 0, "band_gap_eV": 2.41, "band_gap_with_spin_orbit_eV": 2.07, "magnetic_order": "none"}, "notes_on_the_results": {"notes": ["A uranyl group also absorbs light from about 2.5 eV (Skrodzki et al., 2018, Sci. Rep. 8, 11629), by an excitation within the group, which a band gap leaves out."]}, "run_times": {"this_property": ["HSE06 single point with band energies, 2 runs (30 atoms): 2.3 min (12 k-points, bands at 3 k-points) and 5.7 min (24 k-points, bands at 4 k-points) on 16 vCPUs (AMD EPYC).", "HSE06+SOC single point with band energies (30 atoms, 12 k-points, bands at 3 k-points): 9.8 min on 32 vCPUs (AMD EPYC).", "Together these used 7.3 vCPU-hours."]}}